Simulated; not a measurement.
{"formula": "PtGe", "space_group": "Pnma", "property": "Bader charges", "method": {"name": "r²SCAN, with Bader's analysis of the density", "program": "our DFT code", "known_error": "In our tests on over 100 crystals, our DFT code's and VASP's mean charges of an element differed by 0.01 e in the median, and by about 0.3 e at most, in perchlorates, where our DFT code's match a calculation with all the electrons."}, "notes": ["A Bader charge is not an oxidation state: in a salt it's usually smaller, and in an alloy it also counts how the atoms share the space.", "Our own script averages the atoms' charges, and gives any maximum of the density on a bond between two like atoms of a non-metal or metalloid to those atoms.", "Electrons between the atoms, as in an electride, count as an atom's unless the density has a maximum there.", "The values leave out spin–orbit coupling."], "values": {"mean_charges_e": {"Pt": -0.63, "Ge": 0.63}, "mean_basin_volumes_Å3": {"Pt": 19.1, "Ge": 13.7}}, "structure": {"cell": {"a": 5.768, "b": 3.715, "c": 6.128}, "sites": [["Pt", "4c", 0.0031, 0.25, 0.1933], ["Ge", "4c", 0.3133, 0.25, 0.9128]], "relaxed_in": "r²SCAN", "starting_structure": "a measured one from the Crystallography Open Database"}, "ground_state": {"method": "r²SCAN", "program": "our DFT code", "energy_above_hull_meV_per_atom": 0, "magnetic_order": "none"}, "run_times": {"this_property": ["Our DFT code, r²SCAN single point with Bader charges (8 atoms, 648 k-points): 24 s on 4 vCPUs (AMD EPYC)."]}}